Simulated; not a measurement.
{"formula": "BaYCuTe2Se", "space_group": "Cmcm", "property": "band gap", "method": {"name": "HSE06, without phonons or spin–orbit coupling, but for the values that name the coupling", "program": "dft", "known_error": "In our tests on 80 compounds of Cu or Ag, HSE06 missed the measured gap by 0.35 eV on average, and was usually too narrow."}, "notes": ["The change that spin–orbit coupling makes to the gap is from HSE06 made self-consistent with it.", "Coordinates of k are in the reciprocal axes of the conventional cell."], "values": {"band_gap_eV": 1.27, "gap_type": "indirect", "valence_top_at": "Γ", "conduction_bottom_at": "zone-boundary point k = (0, 1, 0)", "least_direct_gap_eV": 1.73, "least_direct_gap_at": "zone-boundary point k = (0, 1, 0)", "band_gap_with_spin_orbit_eV": 1.06, "least_direct_gap_with_spin_orbit_eV": 1.58}, "structure": {"cell": {"a": 4.327, "b": 14.663, "c": 10.849}, "sites": [["Ba", "4c", 0, 0.2693, 0.25], ["Y", "4a", 0, 0, 0], ["Cu", "4c", 0, 0.5293, 0.25], ["Te", "8f", 0, 0.3595, 0.5609], ["Se", "4c", 0, 0.9383, 0.25]], "relaxed_in": "r²SCAN+rVV10", "starting_structure": "a calculated one from the Open Quantum Materials Database"}, "ground_state": {"method": "r²SCAN+rVV10", "program": "dft", "energy_above_hull_meV_per_atom": 0, "band_gap_eV": 0.81, "band_gap_with_spin_orbit_eV": 0.67, "magnetic_order": "none"}, "run_times": {"this_property": ["HSE06 single point with band energies (12 atoms, 60 k-points, bands at 4 k-points): 46 s on 16 vCPUs (AMD EPYC).", "HSE06 single point (12 atoms, 60 k-points): 2.3 min on 16 vCPUs (AMD EPYC).", "HSE06 single point (12 atoms, 12 k-points): 13 s on 16 vCPUs (AMD EPYC).", "HSE06+SOC single point (12 atoms, 12 k-points): 69 s on 16 vCPUs (AMD EPYC).", "Together these used 70 vCPU-minutes."]}}